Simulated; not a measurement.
{"material": "amorphous SiO₂/largely crystalline HfO₂ with an oxide layer of 50% In and 50% Nb, at 10.9×10¹⁴ cations/cm²", "family": "thinner and thicker dipole layers between amorphous silica and largely crystalline hafnia", "design": {"dopant": "Nb", "codopant": "In", "share": 50, "cations": 12}, "added_cations_1e14_per_cm2": {"In": 5.44, "Nb": 5.44}, "method": "Learned potentials made this structure. NEP89 quenched the two films, and PET-MAD relaxed them, and then, with every mass set to 25 u, melted the middle of the stack at 5000 K, held it at 3200 K for 4.5 ps, cooled it to 1400 K in 9 ps and then to 100 K, and relaxed it. r²SCAN at 500 eV (PAW, Γ point, dipole correction) then relaxed it for up to 12 steps, towards 0.12 eV/Å. Atoms tagged 0 stayed where the potentials put them, and those tagged 2 moved as one body. The undoped stacks' and crystalline oxides' values were calculated beforehand in the DFT code, with the same PAW files. A threshold shift is the vacuum step of a blank, which is the same stack with a layer of HfO₂, less this stack's. The blank's layer has as many cations as this one. What HSE06 adds to the blank is taken from a blank with eight. No cell was tested for whether bonds still join the silica to the hafnia.", "check_against_measurements": "At this dose the method failed its check. With La, Al and Y, mean shifts from the blank were 0.37 V off, where predicting no shift gives 0.29, though the three came out in the measured order. From the stack with no layer, which wasn't the check's zero, they were 0.20 V off. The measured values were interpolated or scaled from other doses, and the other elements and quantities are unchecked at this one. No measured shift was compared for In. No measured shift was compared for Nb.", "limits": "There is no silicon channel, gate metal or fixed charge, and the layer was put at the interface by hand. The potentials have no explicit long-range electrostatics. PET-MAD's energies favour large dipoles more than r²SCAN's do, so it probably exaggerates differences between layers. The slab's free faces can set its gap. The melt's height is fixed by an assumed volume for each oxide, which the added thickness mostly repeats.", "note": "This is one small glass. Its step scatters from glass to glass by 0.6 to 1.2 V, depending on the layer, so only the mean of many is a prediction. A state's shares are as the DFT code divides it among the atoms, and another division would give other shares.", "zero_of_the_shifts": "The blank only adds HfO₂ to HfO₂, which should shift nothing, yet its vacuum step lies 0.41 ± 0.05 V from that of the stack with no layer, for an unknown cause. So the zero of these shifts is unsure by about that much, and those from the blank were mostly more negative than the measured ones. This layer's mean shift is negative from the blank and positive from the stack with no layer, so the calculation doesn't show which way it moves a threshold.", "threshold_shift_of_all_cells_V": {"mean": -0.185, "standard_error": 0.071, "cells": 127, "mean_from_the_stack_with_no_layer": 0.226}, "r2SCAN": {"vacuum_step_hafnia_less_silica_eV": -2.03, "slab_gap_eV": 3.118, "highest_filled_state_shares": {"O": 0.96, "Si": 0.03, "Hf": 0.0, "Nb": 0.0, "In": 0.0}, "lowest_empty_state_shares": {"O": 0.41, "Si": 0.0, "Hf": 0.02, "Nb": 0.16, "In": 0.4}, "threshold_shift_V": 0.961, "largest_force_left_eV_per_angstrom": 0.129, "dopants": {"In": {"effective_coordination_number": 4.73, "oxygen_bond_angstrom": 2.131, "share_of_its_oxygens_on_Si": 0.12, "share_of_its_oxygens_on_Hf": 0.5}, "Nb": {"effective_coordination_number": 4.35, "oxygen_bond_angstrom": 1.906, "share_of_its_oxygens_on_Si": 0.23, "share_of_its_oxygens_on_Hf": 0.38}}, "Si_O_Si_bridges": 44, "oxygens_on_one_Si": 8, "O_O_bonds": 0}, "HSE06_on_that_structure": {"vacuum_step_hafnia_less_silica_eV": -2.143, "slab_gap_eV": 4.246}, "structure_from_the_learned_potentials": {"cell_angstrom": [10.5, 10.5, 31.0], "elements": "O O Si O Si O Si O O O O Si O Si O O Si O O O O O O Si O O O O Si O O O Si Si Si O O Si O O Si O Si O O Si Si O O Si O Si Si O Si Si O O O O O O O O O O O Si O O Si Si O O Hf Hf O O O Hf Hf O O O O Hf Hf O Hf O Hf Hf O O O O O O O Hf Hf O O O O O O O O O Hf Hf O O O Hf Hf O O Hf O Hf O O O O Hf O Hf Hf O Hf Hf O O O O O Hf O Hf O O O Nb O O O O O Nb O O O O O O In In Nb O O O O O Nb In O In O O O In O O In Nb Nb O O", "tags": "000011001110110101010000001100001000010110110011101011110100011001001010111221221112122122212111212211112111122112121222212221112221122212121221111111111111111111111111111111111111", "positions_angstrom": [[2.664, 7.051, 7.574], [5.564, 3.476, 8.045], [6.219, 0.589, 7.075], [2.446, 10.055, 8.985], [4.49, 4.211, 11.845], [6.119, 10.171, 10.139], [6.163, 3.412, 6.544], [1.375, 8.033, 5.541], [8.638, 0.62, 10.313], [7.22, 6.643, 10.357], [3.683, 9.548, 11.159], [8.824, 4.387, 7.362], [5.306, 5.616, 11.923], [6.162, 1.882, 12.477], [7.292, 1.156, 8.187], [0.482, 3.57, 12.845], [5.41, 6.345, 6.051], [4.054, 7.54, 9.64], [6.736, 7.254, 5.742], [10.381, 9.432, 10.392], [0.376, 8.959, 7.792], [8.032, 5.595, 8.042], [9.531, 3.603, 8.603], [0.558, 3.048, 8.625], [3.46, 4.846, 8.623], [6.916, 9.828, 6.34], [5.147, 3.102, 12.844], [6.703, 2.053, 10.939], [0.179, 8.973, 6.194], [4.008, 6.889, 5.357], [3.392, 2.081, 8.645], [5.607, 4.732, 5.727], [1.649, 3.326, 11.744], [7.649, 8.38, 6.532], [3.836, 6.4, 8.501], [9.908, 4.815, 6.222], [5.872, 1.86, 6.078], [9.386, 10.179, 11.378], [5.21, 6.528, 7.65], [1.654, 7.841, 9.964], [8.315, 1.348, 14.723], [7.77, 8.082, 8.143], [6.443, 6.782, 11.786], [9.739, 7.061, 9.412], [9.162, 8.438, 5.895], [3.307, 0.58, 8.023], [8.168, 6.83, 9.068], [8.432, 9.154, 12.176], [9.26, 4.467, 16.569], [0.934, 4.253, 6.116], [4.659, 3.511, 10.42], [4.21, 3.451, 8.909], [7.15, 0.914, 9.838], [5.503, 0.381, 12.574], [0.252, 8.33, 9.308], [5.274, 9.708, 11.462], [0.987, 2.714, 5.495], [4.433, 5.092, 20.004], [1.383, 4.032, 7.646], [1.86, 5.415, 5.483], [4.829, 0.07, 7.771], [1.144, 3.184, 10.166], [10.21, 0.576, 12.427], [2.594, 0.757, 6.568], [7.766, 3.491, 6.563], [7.324, 1.99, 13.614], [0.278, 0.039, 5.687], [2.464, 6.873, 5.954], [5.76, 8.253, 11.962], [0.528, 1.597, 7.876], [2.975, 8.768, 9.928], [1.073, 1.298, 6.346], [1.656, 5.272, 20.017], [4.516, 8.81, 19.927], [8.68, 5.157, 21.433], [2.416, 8.722, 25.222], [0.946, 8.725, 23.829], [2.433, 7.112, 18.432], [8.917, 8.734, 23.622], [2.418, 1.72, 25.222], [8.544, 8.705, 21.491], [2.254, 10.492, 21.956], [7.532, 6.961, 21.816], [1.271, 10.474, 25.643], [2.0, 9.031, 19.835], [2.417, 5.218, 25.22], [10.334, 3.472, 24.107], [2.194, 3.409, 21.58], [7.671, 5.224, 25.206], [3.715, 6.971, 25.592], [5.08, 6.973, 24.116], [3.481, 1.764, 21.495], [3.714, 10.472, 25.597], [7.494, 3.353, 21.484], [9.2, 7.746, 15.174], [2.023, 1.567, 19.983], [8.917, 1.723, 23.624], [7.226, 5.459, 19.914], [0.949, 5.221, 23.824], [5.078, 10.473, 24.119], [3.159, 5.162, 21.613], [7.11, 8.626, 19.933], [4.827, 10.466, 21.901], [2.421, 0.315, 17.53], [3.663, 8.727, 23.636], [9.505, 4.415, 19.532], [10.067, 6.753, 21.668], [4.705, 3.489, 21.993], [9.117, 9.689, 17.562], [6.193, 8.724, 23.823], [5.081, 3.472, 24.116], [0.858, 3.329, 19.834], [10.04, 3.476, 21.91], [6.195, 1.721, 23.83], [0.901, 5.954, 14.944], [10.336, 6.973, 24.105], [3.362, 8.789, 21.592], [8.968, 6.976, 25.574], [6.524, 10.471, 25.641], [7.67, 8.724, 25.208], [8.921, 5.225, 23.621], [5.973, 7.001, 20.312], [1.27, 3.473, 25.643], [8.966, 10.476, 25.585], [3.667, 1.72, 23.636], [10.004, 0.022, 22.085], [0.801, 0.036, 20.549], [7.299, 1.184, 19.017], [7.672, 1.722, 25.212], [10.332, 10.476, 24.109], [3.715, 3.468, 25.592], [5.99, 10.399, 20.062], [8.675, 1.753, 21.585], [6.195, 5.224, 23.822], [6.526, 3.476, 25.637], [1.273, 6.97, 25.638], [4.774, 7.016, 21.946], [8.965, 3.474, 25.578], [0.829, 7.209, 20.02], [3.667, 5.219, 23.636], [3.342, 9.157, 18.087], [0.949, 1.724, 23.827], [6.526, 6.975, 25.636], [7.51, 0.063, 21.496], [3.397, 5.526, 18.3], [3.784, 8.302, 16.333], [4.876, 1.728, 19.927], [6.878, 3.761, 18.062], [2.874, 4.409, 11.991], [8.421, 10.264, 14.55], [8.336, 5.074, 18.001], [9.792, 2.056, 14.721], [5.119, 6.749, 18.361], [2.221, 1.862, 12.262], [9.907, 1.532, 19.992], [10.032, 8.886, 20.152], [6.428, 8.483, 14.977], [5.91, 7.945, 16.844], [0.163, 4.1, 14.891], [9.681, 8.042, 17.027], [7.743, 6.809, 17.31], [3.566, 5.443, 16.522], [5.325, 9.987, 17.894], [7.783, 1.639, 16.267], [1.664, 10.402, 14.392], [2.354, 2.139, 17.055], [5.976, 3.558, 20.093], [2.251, 7.088, 21.614], [2.295, 7.061, 15.709], [2.476, 3.702, 18.324], [7.498, 6.766, 13.019], [0.439, 2.373, 17.861], [6.017, 1.658, 17.383], [1.73, 2.568, 15.334], [0.955, 8.383, 16.776], [9.15, 1.267, 17.908], [0.986, 1.29, 13.628], [7.966, 8.436, 13.96], [10.003, 6.735, 18.458], [4.2, 2.276, 16.813]]}, "structure_after_r2SCAN": {"cell_angstrom": [10.5, 10.5, 31.0], "elements": "O O Si O Si O Si O O O O Si O Si O O Si O O O O O O Si O O O O Si O O O Si Si Si O O Si O O Si O Si O O Si Si O O Si O Si Si O Si Si O O O O O O O O O O O Si O O Si Si O O Hf Hf O O O Hf Hf O O O O Hf Hf O Hf O Hf Hf O O O O O O O Hf Hf O O O O O O O O O Hf Hf O O O Hf Hf O O Hf O Hf O O O O Hf O Hf Hf O Hf Hf O O O O O Hf O Hf O O O Nb O O O O O Nb O O O O O O In In Nb O O O O O Nb In O In O O O In O O In Nb Nb O O", "tags": "000011001110110101010000001100001000010110110011101011110100011001001010111221221112122122212111212211112111122112121222212221112221122212121221111111111111111111111111111111111111", "positions_angstrom": [[2.664, 7.051, 7.574], [5.564, 3.476, 8.045], [6.219, 0.589, 7.075], [2.446, 10.055, 8.985], [4.397, 4.252, 11.847], [6.119, 10.17, 10.125], [6.163, 3.412, 6.544], [1.375, 8.033, 5.541], [8.552, 0.731, 10.466], [7.106, 6.616, 10.273], [3.684, 9.528, 11.171], [8.824, 4.387, 7.362], [5.144, 5.696, 11.872], [6.113, 1.955, 12.381], [7.292, 1.156, 8.187], [0.374, 3.57, 12.755], [5.41, 6.345, 6.051], [4.021, 7.54, 9.646], [6.736, 7.254, 5.742], [10.355, 9.6, 10.16], [0.376, 8.959, 7.792], [8.032, 5.595, 8.042], [9.531, 3.603, 8.603], [0.558, 3.048, 8.625], [3.46, 4.846, 8.623], [6.916, 9.828, 6.34], [5.121, 3.172, 12.831], [6.56, 2.122, 10.82], [0.179, 8.973, 6.194], [4.008, 6.889, 5.357], [3.392, 2.081, 8.645], [5.607, 4.732, 5.727], [1.592, 3.316, 11.728], [7.649, 8.38, 6.532], [3.836, 6.4, 8.501], [9.908, 4.815, 6.222], [5.872, 1.86, 6.078], [9.392, 10.143, 11.286], [5.21, 6.528, 7.65], [1.61, 7.88, 10.03], [8.259, 1.253, 14.481], [7.77, 8.082, 8.143], [6.368, 6.764, 11.708], [9.704, 7.086, 9.465], [9.162, 8.438, 5.895], [3.307, 0.58, 8.023], [8.147, 6.829, 9.063], [8.532, 8.932, 11.912], [8.999, 4.154, 16.27], [0.934, 4.253, 6.116], [4.558, 3.53, 10.44], [4.21, 3.451, 8.909], [7.115, 0.944, 9.827], [5.472, 0.447, 12.528], [0.233, 8.338, 9.289], [5.272, 9.734, 11.449], [0.987, 2.714, 5.495], [4.321, 4.942, 19.692], [1.383, 4.032, 7.646], [1.86, 5.415, 5.483], [4.829, 0.07, 7.771], [1.141, 3.179, 10.151], [10.269, 0.409, 12.385], [2.594, 0.757, 6.568], [7.766, 3.491, 6.563], [7.355, 2.075, 13.424], [0.278, 0.039, 5.687], [2.464, 6.873, 5.954], [5.829, 8.299, 11.975], [0.528, 1.597, 7.876], [2.952, 8.775, 9.933], [1.073, 1.298, 6.346], [1.278, 5.015, 19.95], [4.423, 8.512, 19.52], [8.55, 4.916, 21.072], [2.26, 8.476, 24.841], [0.79, 8.479, 23.447], [2.466, 6.678, 18.161], [8.761, 8.487, 23.24], [2.262, 1.474, 24.84], [8.439, 8.427, 21.117], [2.128, 10.244, 21.564], [7.359, 6.72, 21.474], [1.114, 10.227, 25.261], [1.909, 8.777, 19.432], [2.261, 4.972, 24.838], [10.178, 3.225, 23.725], [2.086, 3.126, 21.25], [7.515, 4.977, 24.825], [3.559, 6.725, 25.21], [4.924, 6.726, 23.735], [3.356, 1.51, 21.11], [3.558, 10.225, 25.216], [7.372, 3.118, 21.149], [9.317, 7.732, 14.804], [1.921, 1.34, 19.587], [8.761, 1.476, 23.243], [7.113, 5.242, 19.575], [0.793, 4.975, 23.442], [4.922, 10.226, 23.737], [2.967, 4.938, 21.239], [7.017, 8.375, 19.558], [4.698, 10.197, 21.512], [2.391, 0.168, 17.209], [3.507, 8.48, 23.254], [9.321, 4.174, 19.175], [9.878, 6.584, 21.327], [4.574, 3.231, 21.621], [9.21, 9.455, 17.174], [6.036, 8.477, 23.441], [4.925, 3.225, 23.734], [0.686, 3.114, 19.58], [9.912, 3.214, 21.525], [6.039, 1.474, 23.448], [0.61, 5.809, 15.279], [10.18, 6.726, 23.723], [3.253, 8.541, 21.199], [8.812, 6.729, 25.193], [6.368, 10.224, 25.259], [7.514, 8.478, 24.826], [8.764, 4.978, 23.24], [5.84, 6.763, 19.98], [1.114, 3.226, 25.261], [8.81, 10.229, 25.203], [3.51, 1.473, 23.254], [9.886, -0.203, 21.696], [0.695, -0.213, 20.162], [7.254, 0.926, 18.734], [7.516, 1.475, 24.83], [10.176, 10.229, 23.728], [3.559, 3.222, 25.21], [5.901, 10.142, 19.71], [8.518, 1.479, 21.19], [6.039, 4.977, 23.44], [6.369, 3.23, 25.256], [1.117, 6.724, 25.256], [4.624, 6.804, 21.599], [8.809, 3.228, 25.196], [0.724, 6.952, 19.668], [3.51, 4.972, 23.254], [3.192, 8.942, 17.702], [0.792, 1.477, 23.445], [6.37, 6.728, 25.254], [7.38, -0.209, 21.173], [3.555, 5.262, 17.758], [3.781, 8.065, 16.024], [4.788, 1.475, 19.571], [6.655, 3.567, 17.77], [2.787, 4.424, 12.035], [8.272, 10.205, 14.151], [8.165, 4.884, 17.684], [9.779, 1.839, 14.62], [5.205, 6.437, 17.94], [2.205, 1.866, 12.222], [9.803, 1.293, 19.63], [9.938, 8.639, 19.792], [6.447, 8.406, 14.763], [5.946, 7.855, 16.602], [0.031, 3.931, 14.779], [9.796, 7.804, 16.662], [7.766, 6.646, 16.948], [3.585, 5.237, 15.959], [5.24, 9.808, 17.567], [7.676, 1.422, 16.017], [1.771, 10.244, 14.253], [2.292, 2.011, 16.868], [5.821, 3.354, 19.796], [2.11, 6.888, 21.278], [2.273, 6.856, 15.377], [2.427, 3.633, 18.086], [7.458, 6.609, 12.888], [0.361, 2.248, 17.566], [5.924, 1.5, 17.143], [1.697, 2.47, 15.146], [1.11, 8.242, 16.64], [9.099, 1.05, 17.561], [1.037, 1.141, 13.568], [7.949, 8.334, 13.694], [9.974, 6.474, 18.094], [4.129, 2.221, 16.616]]}, "run_times": ["melt and quench of 2 cells with the learned potential PET-MAD, 64 runs (180 atoms): 2,372 to 5,645 s each on 4 vCPUs (AMD EPYC, Intel Xeon).", "r²SCAN relaxation, 128 runs (180 atoms): 135 to 1,018 s each on 16 vCPUs (AMD EPYC, Intel Xeon).", "HSE06 single point, 4 runs (180 atoms): 771 to 895 s each on 16 vCPUs (AMD EPYC)."]}